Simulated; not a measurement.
{"formula": "Cd2TeSe", "space_group": "I-42d", "property": "shifts of the vibrations at Γ with pressure", "method": {"name": "harmonic modes at Γ, from force constants by displacements in r²SCAN+rVV10, in cells with 2% less and more volume, with the shape and atoms relaxed", "program": "The DFT code, with our own scripts for the modes and their slopes", "known_error": "In our tests on 14 insulators without moments, half of 62 measured slopes, all under 10 cm⁻¹ per GPa, were met within 0.4, and nine in ten within 1.1."}, "notes": ["A Grüneisen parameter is −d ln ν/d ln V, and a slope is that times the frequency over the bulk modulus, both at zero pressure and 0 K.", "Under 50 cm⁻¹ neither a Grüneisen parameter nor a slope counts as a value, since a small error in the forces can change them much.", "In our tests, two codes' Grüneisen parameters differed by up to 0.15 for lines above 170 cm⁻¹, and mostly by up to 0.4 for those from 90 to 150, and none under 90 was compared. For a line near 90 cm⁻¹ that pressure softens fast, they were −5.9 and −4.4.", "Polar modes are taken at their transverse frequencies.", "The values leave out spin–orbit coupling.", "The remaining notes are on the crystal's structure and ground state.", "Without spin–orbit coupling, a narrow gap in r²SCAN+rVV10 of a compound of Sb, Te, Hg or Tl can be too wide as well as too narrow.", "With spin–orbit coupling a gap in r²SCAN+rVV10 is usually too narrow, so it needn't be nearer the real one than the gap without."], "values": {"highest_mode_slope_cm-1_per_GPa": 7.4, "highest_mode_gruneisen_parameter": 1.92, "least_gruneisen_parameter_of_modes_from_50_cm-1": -1.3, "modes": [{"frequency_cm-1": 36, "symmetry": "E", "allowed_in": "Raman and infrared", "gruneisen_parameter": null, "slope_cm-1_per_GPa": null, "kinetic_energy_and_motion": "Cd 65%, Te 26%"}, {"frequency_cm-1": 46, "symmetry": "E", "allowed_in": "Raman and infrared", "gruneisen_parameter": null, "slope_cm-1_per_GPa": null, "kinetic_energy_and_motion": "Cd 73%, Se 17%"}, {"frequency_cm-1": 54, "symmetry": "B1", "allowed_in": "Raman", "gruneisen_parameter": -1.2, "slope_cm-1_per_GPa": -1.4, "kinetic_energy_and_motion": "Cd 65%, Te 25%"}, {"frequency_cm-1": 54, "symmetry": "B2", "allowed_in": "Raman and infrared", "gruneisen_parameter": -1.3, "slope_cm-1_per_GPa": -1.4, "kinetic_energy_and_motion": "Cd 67%, Te 17%, Se 15%"}, {"frequency_cm-1": 122, "symmetry": "A2", "allowed_in": "neither Raman nor infrared", "gruneisen_parameter": 1.2, "slope_cm-1_per_GPa": 3.0, "kinetic_energy_and_motion": "Cd 100%; stretches Cd–Te"}, {"frequency_cm-1": 124, "symmetry": "A1", "allowed_in": "Raman", "gruneisen_parameter": 1.3, "slope_cm-1_per_GPa": 3.3, "kinetic_energy_and_motion": "Cd 100%"}, {"frequency_cm-1": 137, "symmetry": "E", "allowed_in": "Raman and infrared", "gruneisen_parameter": 1.6, "slope_cm-1_per_GPa": 4.4, "kinetic_energy_and_motion": "Te 69%, Cd 20%; stretches Cd–Te"}, {"frequency_cm-1": 137, "symmetry": "A2", "allowed_in": "neither Raman nor infrared", "gruneisen_parameter": 1.3, "slope_cm-1_per_GPa": 3.7, "kinetic_energy_and_motion": "Cd 100%; stretches Cd–Se"}, {"frequency_cm-1": 143, "symmetry": "B2", "allowed_in": "Raman and infrared", "gruneisen_parameter": 1.7, "slope_cm-1_per_GPa": 5.2, "kinetic_energy_and_motion": "Te 50%, Cd 49%; stretches Cd–Te"}, {"frequency_cm-1": 143, "symmetry": "B1", "allowed_in": "Raman", "gruneisen_parameter": 1.5, "slope_cm-1_per_GPa": 4.6, "kinetic_energy_and_motion": "Te 73%, Cd 18%; stretches Cd–Te"}, {"frequency_cm-1": 149, "symmetry": "E", "allowed_in": "Raman and infrared", "gruneisen_parameter": 1.8, "slope_cm-1_per_GPa": 5.6, "kinetic_energy_and_motion": "Te 55%, Cd 38%; stretches Cd–Te"}, {"frequency_cm-1": 167, "symmetry": "E", "allowed_in": "Raman and infrared", "gruneisen_parameter": 1.8, "slope_cm-1_per_GPa": 6.2, "kinetic_energy_and_motion": "Se 68%, Cd 25%; stretches Cd–Se"}, {"frequency_cm-1": 177, "symmetry": "B1", "allowed_in": "Raman", "gruneisen_parameter": 1.87, "slope_cm-1_per_GPa": 6.9, "kinetic_energy_and_motion": "Se 82%, Cd 17%; stretches Cd–Se"}, {"frequency_cm-1": 178, "symmetry": "B2", "allowed_in": "Raman and infrared", "gruneisen_parameter": 2.06, "slope_cm-1_per_GPa": 7.7, "kinetic_energy_and_motion": "Se 65%, Cd 32%; stretches Cd–Se"}, {"frequency_cm-1": 184, "symmetry": "E", "allowed_in": "Raman and infrared", "gruneisen_parameter": 1.92, "slope_cm-1_per_GPa": 7.4, "kinetic_energy_and_motion": "Se 70%, Cd 27%; stretches Cd–Se"}], "bulk_modulus_GPa": 48, "percent_change_of_axes_for_1_percent_of_volume": {"a": 0.34, "c": 0.32}}, "structure": {"cell": {"a": 6.308, "c": 12.609}, "sites": [["Cd", "8d", 0.2721, 0.25, 0.125], ["Te", "4a", 0, 0, 0], ["Se", "4b", 0, 0, 0.5]], "relaxed_in": "r²SCAN+rVV10", "starting_structure": "a calculated one from the Alexandria database"}, "ground_state": {"method": "r²SCAN+rVV10", "program": "dft", "energy_above_hull_meV_per_atom": 7, "magnetic_order": "none"}, "notes_on_the_results": {"notes": ["A separate calculation of its harmonic spectrum, by frozen waves, found no imaginary mode at its own wavevectors."]}, "run_times": {"this_property": ["r²SCAN+rVV10 relaxation in a fixed cell, 5 runs (8 atoms, 147 k-points): from 6 s (1 step) to 11 s (2 steps) on 16 vCPUs (AMD EPYC), summing to 42 s.", "r²SCAN+rVV10 finite-difference Γ-point phonons with their ground state, 4 runs (8 atoms): from 74 s (5×5×5 k-mesh) to 3.1 min (392 k-points) on 16 vCPUs (AMD EPYC), summing to 9.5 min.", "Together these used 2.7 vCPU-hours."]}}